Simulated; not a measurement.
{"material": "amorphous Ga₃₀Se₇₀", "nominal_atomic_percent": {"Ga": 30.0, "Se": 70.0}, "how_its_cells_were_made": "A learned potential (a NEP) cooled 6 melts of about 100 atoms (starting temperature 1200 K) at 0.7 K/ps, under 0.3 GPa, and another, PET-MAD, annealed them. VASP, in r²SCAN+rVV10 without spin, then relaxed each glass's atoms and volume at 0 K. The melts were cooled under a load, which was chosen to bring six trial glasses near their measured densities. So fast a quench leaves more disorder than a real glass has, and the composition may really crystallise or unmix.", "cell": "Number 6 of 6. One cell's values scatter about the glass's.", "atoms_in_the_cell": {"Ga": 30, "Se": 70}, "structure": {"method": "A learned potential's quench, last relaxed in r²SCAN+rVV10 by our DFT code.", "cubic_cell_side_angstrom": 14.049, "positions_angstrom": {"Ga": [[9.2, 2.63, 0.67], [13.85, 2.34, 12.13], [8.53, 3.74, 11.78], [13.73, 7.34, 1.97], [9.12, 4.98, 3.69], [8.24, 0.84, 3.86], [6.22, 11.81, 4.21], [5.91, 9.2, 6.6], [0.82, 13.32, 13.44], [9.24, 6.98, 6.67], [12.67, 10.62, 8.68], [0.12, 4.02, 8.93], [12.64, 11.21, 1.95], [9.35, 12.68, 1.79], [13.63, 5.33, 12.97], [1.72, 3.74, 3.18], [7.77, 8.14, 3.27], [2.69, 4.97, 11.44], [2.06, 2.9, 0.21], [0.43, 5.69, 5.54], [0.93, 9.32, 4.03], [7.25, 10.58, 9.96], [7.96, 12.34, 12.19], [4.19, 8.17, 10.46], [6.85, 5.29, 0.5], [3.87, 11.61, 12.2], [2.24, 10.47, 1.59], [2.65, 8.51, 7.05], [6.21, 10.67, 0.67], [10.13, 6.46, 0.71]], "Se": [[9.81, 7.69, 8.88], [5.0, 13.54, 3.09], [2.83, 0.63, 6.15], [4.99, 6.0, 11.48], [2.39, 2.62, 11.88], [12.2, 7.93, 8.81], [0.28, 1.54, 8.93], [3.55, 0.24, 8.36], [10.66, 6.23, 4.99], [2.57, 4.41, 5.39], [12.46, 8.56, 11.05], [9.4, 4.27, 9.43], [10.17, 2.26, 12.62], [9.1, 2.93, 5.13], [3.33, 4.26, 1.6], [2.07, 0.65, 1.19], [1.02, 1.43, 3.22], [2.33, 13.29, 11.64], [2.01, 8.03, 2.07], [10.51, 4.37, 1.85], [3.07, 9.42, 12.05], [5.56, 11.52, 6.48], [6.23, 8.6, 9.06], [2.03, 7.5, 9.26], [2.54, 10.82, 7.62], [6.32, 2.76, 11.77], [12.36, 7.16, 13.99], [5.82, 12.32, 10.95], [7.33, 12.89, 0.39], [2.27, 11.23, 3.85], [12.9, 0.21, 12.53], [4.05, 11.74, 0.59], [12.94, 4.65, 7.02], [11.59, 11.5, 6.81], [8.56, 6.0, 12.9], [7.52, 5.4, 7.58], [0.94, 10.39, 9.34], [11.64, 10.8, 10.88], [5.94, 9.72, 2.87], [0.34, 11.05, 0.19], [8.15, 8.85, 5.61], [12.21, 0.69, 9.51], [12.64, 12.89, 3.65], [6.7, 9.03, 13.06], [9.48, 13.27, 10.58], [2.42, 5.05, 8.99], [1.39, 2.47, 6.41], [4.86, 6.46, 13.81], [13.7, 5.25, 3.28], [10.04, 0.96, 2.24], [13.61, 11.89, 5.53], [7.18, 3.41, 6.46], [10.81, 1.26, 7.64], [9.0, 2.06, 8.88], [8.61, 12.09, 8.67], [1.5, 6.57, 12.65], [9.53, 8.49, 1.75], [5.98, 1.31, 4.21], [12.75, 4.2, 10.95], [4.42, 7.52, 5.87], [5.74, 1.0, 8.42], [12.66, 9.12, 3.25], [8.62, 9.96, 11.96], [8.64, 12.44, 4.16], [6.85, 2.92, 0.74], [13.68, 3.37, 0.33], [6.93, 5.85, 3.02], [5.6, 3.09, 9.5], [0.49, 8.06, 6.04], [10.85, 11.54, 0.45]]}}, "density": {"method": "The volume that VASP's r²SCAN+rVV10 gave after the learned potential's quench.", "known_error": "It was about 4% under the measured density in 32 chalcogenide glasses and films.", "g_per_cm3": 4.56}, "thermal_conductivity": {"method": "Calculated by the harmonic theory of Allen and Feldman, in r²SCAN+rVV10 without spin, by our plane-wave PAW DFT code. That relaxed the cell's atoms again at its volume, to 0.003 eV/Å, and found its force constants by perturbation theory, at 420 eV and Γ. They were interpolated to 4×4×4 wavevectors. The long-ranged forces of the Born charges are left out in this cell, where the filled and empty levels at that k-point, which may be a defect's, lie within 0.5 eV, and the levels there are smeared by 0.05 eV. A mode's diffusivity sums its couplings to the others by the heat flux, and we gave that sum's delta function a Gaussian's standard deviation of 0.41 meV, which is four spacings of the lower half of the modes. The modes have Bose–Einstein statistics, and the structure is frozen at every temperature. Anharmonicity, the long free paths of sound waves, any electrons' heat and a film's interfaces are left out.", "known_error": "It usually reads low, and it failed its check on changes. For about 35 chalcogenide glasses and films at room temperature, it gave a median of about 0.75 of the measured value, and 0.6 to 1.15 for eight in ten. Most bulk selenides read about 0.7, as did Ge₂Sb₂Te₅, the best-measured film, while one laboratory's films and two Te-rich glasses mostly read high. It followed the changes among bulk Ge–Ga–Se glasses, but among like tellurides it did worse than assuming none. Other temperatures are unchecked, and many such glasses soften or crystallise below 600 K.", "at_300_k_w_per_m_k": 0.182, "along_x_y_and_z_at_300_k_w_per_m_k": [0.16, 0.169, 0.217], "by_temperature_w_per_m_k": {"100 K": 0.162, "150 K": 0.173, "200 K": 0.178, "250 K": 0.181, "300 K": 0.182, "400 K": 0.184, "500 K": 0.185, "600 K": 0.185}}, "run_times": ["r²SCAN+rVV10 relaxation, perturbation theory and Allen–Feldman sums in our DFT code (100 atoms): 3,314 s on 16 vCPUs (AMD EPYC)."]}